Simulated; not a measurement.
{"formula": "TmBi2O4Cl", "space_group": "P4/mmm", "property": "refractive index and optical absorption", "method": {"name": "r²SCAN by independent particles, moved to HSE06's gap, without excitons, local fields, phonons or spin–orbit coupling", "program": "our DFT code"}, "notes": ["If p, d or f levels of Bi form a band edge, spin–orbit coupling mixes them, which can shrink the spread between polarisations. The 4f electrons of Tm are held in the core, so every transition from or to them is missing, and the real crystal can absorb light below these onsets.", "The onsets share the error of HSE06's gap. In our tests on 56 compounds of Tl, Pb or Bi, HSE06 without spin–orbit coupling missed the measured gap by 0.5 eV on average, and was usually too wide.", "The remaining notes are on the crystal's structure and ground state.", "Tm is calculated as trivalent, with its 4f electrons held in the core, so their moment and levels are left out. Its PAW file is pslibrary's, regenerated with an added f projector that was set by agreement with VASP.", "The gap in r²SCAN is typically 20 to 30% too narrow, by our tests.", "With spin–orbit coupling a gap in r²SCAN is usually too narrow, so it needn't be nearer the real one than the gap without.", "The ground state's values with spin–orbit coupling are our DFT code's without it, plus the changes that VASP finds in r²SCAN, since our DFT code can't add it with our PAW files that hold 4f electrons in the core."], "caution": "Some of these results are doubtful; see the notes after them.", "values": {"refractive_index_at_long_wavelengths": 2.21, "electronic_permittivity": 4.9, "refractive_index_at_589_nm": 2.29, "refractive_index_at_589_nm_by_polarisation": {"across c": 2.31, "along c": 2.25}, "birefringence_at_long_wavelengths": 0.073, "birefringence_at_589_nm": 0.065, "abbe_number": null, "onset_of_direct_absorption_at_1_per_μm_eV": 2.94, "onset_above_band_gap_eV": 0.47, "onset_of_direct_absorption_at_10_per_μm_eV": 4.62, "direct_absorption_at_589_nm_per_μm": 0, "efficiency_of_an_ideal_solar_cell_0.5_μm_thick_by_direct_absorption_percent": 4.3}, "structure": {"cell": {"a": 3.83, "c": 8.946}, "sites": [["Tm", "1a", 0, 0, 0], ["Bi", "2h", 0.5, 0.5, 0.2756], ["O", "4i", 0, 0.5, 0.1502], ["Cl", "1b", 0, 0, 0.5]], "relaxed_in": "r²SCAN", "starting_structure": "a measured one from the Crystallography Open Database"}, "ground_state": {"method": "r²SCAN", "program": "our DFT code", "energy_above_hull_meV_per_atom": 0, "magnetic_order_without_4f_moments": "none"}, "notes_on_the_results": {"notes": ["Every transition is moved up by 0.62 eV, which makes the least direct gap 2.80 eV, as in HSE06. The band gap in HSE06 is 2.47 eV, and without phonons nothing is absorbed between the two.", "The transition across r²SCAN's least direct gap, at Γ, is allowed: its Kane energy 2|p|²/m is 1.11 eV, as a mean over polarisations (0.00 across c and 3.3 along c).", "Some polarisation reaches 1 per μm at 2.82 eV, and at 3.46 eV all of them do, a spread of 0.64 eV. By axis, it is first reached at 3.46 eV across c and 2.82 eV along c.", "Up to 10 eV, the mean ε₂, smoothed, has a peak of 10 at 7.0 eV.", "The mean index rises by 0.0673 from 656 to 486 nm, for an Abbe number of 19.2, which doesn't count, since with phonons the crystal would absorb some of that light across its indirect gap.", "Sunlight (AM1.5G) offers 6.5 mA/cm² above the band gap of 2.47 eV, of which a film 500 nm thick on a mirror, with no reflection at its front, absorbs 2.2 by direct transitions. With only the radiative loss of a perfect absorber with that gap, a film's efficiency would be 4.3%. With so indirect a gap a real film also absorbs with a phonon's help, as silicon does, and could be far more efficient.", "Spin–orbit coupling, which is left out, narrows the least direct gap by an estimated 0.15 eV, and may move the onsets by as much.", "The remaining notes are on the crystal's structure and ground state.", "The ground state's band edges weren't searched for again with spin–orbit coupling, so its gap with that may be too wide."], "on_the_method": {"known_error": "We have no test with 4f electrons held in the core, and in our tests on 54 other crystals with direct gaps over 1.2 eV, it missed the refractive index measured below the gap by 3% on average."}}, "run_times": {"this_property": ["Our DFT code, HSE06 single point with band energies (8 atoms, 72 k-points, bands at 3 k-points): 32 s on 16 vCPUs (AMD EPYC).", "Our DFT code, r²SCAN single point with independent-particle optics, 2 runs (8 atoms, 128 k-points): 4 s (1 k-point for the optics, 18 empty bands) and 45 s (33 empty bands) on 4 vCPUs (AMD EPYC).", "Together these used 12 vCPU-minutes."]}}